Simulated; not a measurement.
{"formula": "Y5Mg4Cu", "space_group": "P4/mmm", "property": "magnetic ground state among collinear orders", "method": {"name": "r²SCAN", "program": "dft", "known_error": "On metals with no moment on V to Ni or in an f shell in our tests, it told rightly whether a magnet has a net moment or is an antiferromagnet in 4 of 7, gave moments to 7 of 18 that have no magnetic order, and made weak magnets' moments several times too large. Its competing phases and elements may have used any of our builds. Put on one zero, their energies agreed within 0.13 meV per atom in nine of ten, but about one magnetic run in fifty ended in another state."}, "notes": ["The moments are spins alone, and a site's is that within a sphere whose radius is about 0.4 of its atom's shortest bond.", "A label such as Y1 counts that element's sites, in the structure's order.", "The polarisation is averaged over about 0.1 eV."], "caution": "Some of these results are doubtful; see the notes after them.", "structure": {"cell": {"a": 3.667, "c": 19.487}, "sites": [["Y", "1a", 0, 0, 0], ["Y", "2g", 0, 0, 0.2072], ["Y", "2g", 0, 0, 0.4162], ["Mg", "2h", 0.5, 0.5, 0.1038], ["Mg", "2h", 0.5, 0.5, 0.3095], ["Cu", "1d", 0.5, 0.5, 0.5]], "relaxed_in": "r²SCAN", "starting_structure": "a calculated one from the Alexandria database"}, "values": {"magnetic_order": "ferromagnetic", "kind_of_order_is_decided_in_this_method": false, "net_moment_μB_per_formula_unit": 0.79, "magnetisation_T": 0.035, "site_moments_μB": {"Y1": 0.06, "Y2": 0.14}, "spin_polarisation_at_fermi_level_percent": 8, "list_of_orders": [{"order": "parallel spins", "energy_meV_per_magnetic_atom": 0}, {"order": "no moments", "energy_meV_per_magnetic_atom": 15.5}]}, "ground_state": {"method": "r²SCAN", "program": "dft", "energy_above_hull_meV_per_atom": 21}, "notes_on_the_results": {"notes": ["By their coarse meshes of k-points, the list's energies can be several meV off.", "The magnetic order is undecided, since a rougher run with opposed spins, which are slight within the atomic spheres, ended near or below parallel spins and wasn't followed up. The values are for the lowest of the other states. DFT often gives a metal weak moments that the real one lacks, so this one's may not be real.", "No state is clearly lower than this one, of those found from seven collinear starts. The list's distances and energies, per magnetic atom, are from rougher runs with fewer k-points, on the structure relaxed from parallel spins. With the full k-points, and relaxed only where that promised a gain, the best other state lies 12.6 meV per magnetic atom higher. One rougher run, whose opposed spins are slight within the atomic spheres, ended 0.9 meV per magnetic atom above parallel spins, and isn't counted among the other states. So parallel spins may lead by less or not at all. The atoms that count as magnetic here are 2/5 of the Y."]}}